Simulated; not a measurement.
{"formula": "Cs3SnCl7", "space_group": "P4/mbm", "property": "Bader charges", "method": {"name": "r²SCAN+rVV10, with Bader's analysis of the density", "program": "our DFT code", "known_error": "In our tests on over 100 crystals, our DFT code's and VASP's mean charges of an element differed by 0.01 e in the median, and by about 0.3 e at most, in perchlorates, where our DFT code's match a calculation with all the electrons."}, "notes": ["Sites are numbered by element in the order of the structure's list, and are given only where an element's atoms differ by 0.05 e or more.", "A Bader charge is not an oxidation state: in a salt it's usually smaller, and in an alloy it also counts how the atoms share the space.", "Our own script averages the atoms' charges, and gives any maximum of the density on a bond between two like atoms of a non-metal or metalloid to those atoms.", "The values leave out spin–orbit coupling.", "The remaining notes are on the crystal's structure and ground state.", "The gap of a halide in r²SCAN+rVV10 is typically 25 to 35% too narrow, by our tests."], "values": {"mean_charges_e": {"Cs": 0.88, "Sn": 2.15, "Cl": -0.69}, "charges_of_unlike_sites_e": {"Cl1": -0.87, "Cl2": -0.64, "Cl3": -0.66}, "mean_basin_volumes_Å3": {"Cs": 39.0, "Sn": 12.2, "Cl": 33.4}}, "structure": {"cell": {"a": 10.014, "c": 7.246}, "sites": [["Cs", "2a", 0, 0, 0], ["Cs", "4h", 0.1774, 0.6774, 0.5], ["Sn", "2d", 0, 0.5, 0], ["Cl", "2b", 0, 0, 0.5], ["Cl", "4g", 0.1713, 0.6713, 0], ["Cl", "8k", 0.3792, 0.8792, 0.2414]], "relaxed_in": "r²SCAN+rVV10", "starting_structure": "a calculated one from the Alexandria database"}, "ground_state": {"method": "r²SCAN+rVV10", "program": "our DFT code", "energy_above_hull_meV_per_atom": 41, "magnetic_order": "none"}, "run_times": {"this_property": ["Our DFT code, r²SCAN+rVV10 single point with Bader charges (22 atoms, 54 k-points): 21 s on 16 vCPUs (Intel Xeon)."]}}